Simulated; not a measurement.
{"material": "amorphous Hf₆₉Si₂₃Y₈ oxide", "family": "amorphous high-κ oxides", "design": {"base": "Hf", "second": "Y", "second_percent": 8, "third": "Si", "third_percent": 23, "fourth": null, "fourth_percent": 0, "nitrogen": 0}, "nominal_atomic_percent": {"Hf": 23.31, "O": 66.22, "Si": 7.77, "Y": 2.7}, "method": "One cell of this glass, which learned potentials quenched from the melt and DFT then relaxed. One cell's values scatter about the glass's. Springs kept the hot anions from pairing. So fast a quench leaves more disorder than a real glass has, and the composition may really crystallise or unmix. VASP then calculated the cells in r²SCAN+rVV10 at one k-point, without spin. A cell counts as relaxed if no force is over 0.15 eV/Å. A learned potential proposes how the ions follow a strain or a field, and directions in which it slides are pinned. That can leave one cell's modulus a fifth too high. The moduli are Voigt's averages, an upper bound. Neighbours are counted within 1.32 times the cation's usual distance to its three nearest anions, and their means are over the cations. The mean bond length averages each kind of bond's median. The formation energy is from the elements' crystals and molecules, whose runs had their own cutoff and k-meshes, with no correction. The electrons' responses are plain r²SCAN's. The spectrum is of independent electrons on a finer mesh, with the empty bands raised by HSE06's shift. Tauc's line is fitted where α is 30,000 to 200,000 per cm, and no gap is given where it ends well below the cells' lowest transitions. The index is at 633 nm, from ε∞ in a finite field, with that spectrum's dispersion.", "check_against_measurements": {"summary": "Against measurements on dense films and bulk glasses of oxides and oxynitrides, this method's mean error, and its root-mean-square error in a change, were: density 1% low and 5% (45 cases); Young's modulus 18% low and 21% (29 cases); index 1% high and 3% (34 cases); dielectric constant κ 3% low and 37% (76 cases); Tauc gap 13% low and 23% (31 cases, and 1 with no value). Over amorphous materials of all sorts, they were 1% high and 2% for 50 bond lengths, and 1% high and 13% for 53 coordination numbers. No formation energy or thermal conductivity was compared.", "properties": {"density": {"bar": "met", "least_change_taken_as_resolved": "12%"}, "Young's modulus": {"bar": "missed, with an error in a change of 21% (23% among films), against a bar of 11% and 64% for predicting no change", "least_change_taken_as_resolved": "26%"}, "refractive index": {"bar": "missed, with an error in a change of 4.1% among films, against a bar of 3.5% and 19% for predicting no change", "least_change_taken_as_resolved": "7%"}, "dielectric constant κ": {"bar": "missed, with an error in a change of 37% (45% among films), against a bar of 15% and 90% for predicting no change", "least_change_taken_as_resolved": "57%"}, "Tauc gap": {"bar": "missed, with an error in a change of 23%, against a bar of 9% and 39% for predicting no change", "least_change_taken_as_resolved": "26%"}, "mean bond length": {"bar": "missed, with an error in a change of 2.7% among films, against a bar of 2% and 22% for predicting no change", "least_change_taken_as_resolved": "4%"}, "mean coordination number": {"bar": "missed, with an error in a change of 13% (15% among films), against a bar of 10% and 69% for predicting no change", "least_change_taken_as_resolved": "17%"}}}, "atoms_in_the_cell": {"Hf": 23, "O": 66, "Si": 7, "Y": 4}, "density_g_per_cm3": 7.441, "youngs_modulus_gpa": 98.596, "mean_coordination": 5.735, "mean_bond_length_angstrom": 2.059, "formation_energy_ev_per_atom": -3.559, "static_dielectric_constant": 15.733, "refractive_index": 1.958, "tauc_gap_ev": 5.577, "bulk_modulus_gpa": 89.042, "shear_modulus_gpa": 37.476, "electronic_dielectric_constant": 3.736, "hse06_gap_between_levels_at_gamma_ev": 5.28, "failures": [], "structure_from_the_learned_potential": {"cubic_cell_side_angstrom": 10.931, "positions_angstrom": {"Hf": [[6.834, 9.382, 2.989], [5.954, 6.592, 0.171], [8.335, 4.369, 1.944], [9.695, 4.226, 7.531], [8.665, 9.166, 6.454], [8.836, 5.833, 4.902], [2.276, 10.609, 5.593], [3.037, 1.192, 0.06], [10.321, 0.919, 5.866], [1.124, 1.554, 2.681], [7.234, 1.092, 7.528], [1.736, 5.487, 9.404], [7.49, 3.28, 9.852], [3.035, 8.254, 8.18], [3.756, 4.241, 1.398], [3.638, 8.834, 3.291], [0.555, 5.172, 1.965], [5.3, 1.382, 2.383], [1.419, 8.365, 0.226], [0.366, 7.437, 6.458], [6.203, 6.008, 7.323], [5.444, 6.045, 3.906], [5.584, 9.132, 6.583]], "O": [[5.771, 0.246, 6.265], [1.677, 9.698, 9.39], [10.683, 0.696, 9.387], [3.1, 2.118, 2.001], [4.771, 0.388, 0.436], [4.967, 10.284, 2.851], [7.325, 9.587, 4.877], [3.5, 6.874, 4.194], [9.053, 0.163, 7.194], [5.379, 5.269, 5.672], [3.987, 9.612, 5.274], [2.709, 7.326, 9.969], [9.854, 5.172, 3.274], [8.435, 2.747, 8.19], [8.59, 1.169, 4.909], [0.685, 7.206, 1.772], [8.869, 5.155, 9.258], [10.42, 5.574, 6.203], [3.221, 4.32, 8.392], [9.951, 0.769, 2.673], [8.656, 7.418, 10.814], [8.197, 10.109, 0.003], [6.714, 1.348, 9.452], [1.855, 8.928, 6.666], [8.677, 8.694, 2.267], [4.502, 9.644, 8.379], [1.867, 4.714, 0.403], [1.869, 9.809, 3.732], [10.523, 9.336, 0.639], [4.322, 5.325, 10.566], [9.886, 8.135, 7.6], [3.415, 1.448, 6.197], [1.162, 1.278, 4.681], [6.131, 6.979, 9.228], [9.414, 7.689, 4.932], [6.183, 8.449, 0.9], [7.087, 9.839, 7.887], [2.279, 4.704, 5.541], [0.538, 4.18, 8.533], [5.485, 3.236, 1.758], [5.626, 7.975, 3.726], [2.352, 4.951, 2.978], [1.028, 6.908, 4.478], [4.814, 5.84, 1.985], [3.987, 2.94, 10.499], [1.245, 0.62, 0.903], [5.882, 4.223, 8.829], [2.863, 8.848, 1.428], [7.958, 5.044, 6.573], [8.583, 2.692, 0.454], [5.967, 2.55, 6.727], [8.172, 2.87, 3.135], [7.271, 0.534, 2.58], [0.128, 6.71, 10.015], [7.148, 4.977, 0.384], [0.285, 3.149, 2.154], [10.647, 2.822, 6.433], [4.527, 7.391, 7.115], [1.693, 6.64, 7.706], [1.073, 0.444, 7.166], [7.089, 7.611, 6.495], [7.356, 5.591, 3.377], [5.067, 1.898, 4.237], [10.516, 9.848, 5.321], [9.821, 5.181, 0.714], [2.333, 1.31, 9.142]], "Si": [[5.008, 1.625, 5.825], [8.958, 8.836, 0.648], [2.274, 5.823, 4.417], [4.404, 4.119, 9.454], [8.527, 1.334, 3.327], [1.145, 0.23, 8.797], [9.574, 6.138, 10.344]], "Y": [[6.1, 10.005, 10.024], [9.819, 0.771, 0.312], [10.78, 8.652, 3.384], [1.926, 3.095, 6.882]]}}, "structure_relaxed_by_dft": {"cubic_cell_side_angstrom": 10.844, "positions_angstrom": {"Hf": [[6.788, 9.312, 2.943], [5.849, 6.556, 0.144], [8.204, 4.339, 1.897], [9.616, 4.183, 7.443], [8.661, 9.04, 6.428], [8.768, 5.788, 4.835], [2.216, 10.525, 5.593], [2.98, 1.103, 0.043], [10.205, 0.908, 5.647], [1.215, 1.552, 2.737], [7.265, 1.067, 7.313], [1.773, 5.41, 9.304], [7.399, 3.19, 9.733], [3.082, 8.18, 8.113], [3.717, 4.2, 1.34], [3.596, 8.789, 3.272], [0.524, 5.075, 1.916], [5.232, 1.386, 2.349], [1.411, 8.3, 0.204], [0.416, 7.353, 6.387], [6.155, 5.922, 7.234], [5.398, 6.008, 3.836], [5.585, 9.035, 6.413]], "O": [[5.752, 0.221, 6.109], [1.673, 9.701, 9.363], [10.487, 0.686, 9.423], [3.102, 2.09, 1.947], [4.752, 0.368, 0.418], [4.924, 10.217, 2.829], [7.395, 9.521, 4.811], [3.467, 6.803, 4.1], [9.102, 0.106, 7.104], [5.333, 5.195, 5.574], [3.912, 9.521, 5.231], [2.733, 7.273, 9.897], [9.785, 5.063, 3.239], [8.393, 2.694, 8.109], [8.236, 1.339, 5.17], [0.708, 7.098, 1.733], [8.777, 5.15, 9.131], [10.359, 5.506, 6.11], [3.197, 4.204, 8.264], [9.839, 0.843, 3.199], [8.607, 7.422, 10.662], [8.132, 10.109, 0.104], [6.663, 1.309, 9.292], [1.849, 8.862, 6.682], [8.616, 8.58, 2.272], [4.508, 9.594, 8.25], [1.836, 4.597, 0.378], [1.865, 9.875, 3.644], [10.457, 9.288, 0.727], [4.239, 5.246, 10.405], [9.854, 7.983, 7.58], [3.394, 1.355, 6.265], [1.269, 1.397, 4.739], [6.029, 6.966, 9.11], [9.41, 7.628, 4.894], [6.15, 8.382, 0.939], [7.081, 9.754, 7.745], [2.269, 4.63, 5.497], [0.527, 4.131, 8.456], [5.488, 3.262, 1.765], [5.595, 7.961, 3.825], [2.324, 4.827, 2.939], [1.045, 6.847, 4.407], [4.726, 5.847, 1.909], [4.013, 2.84, 10.397], [1.224, 0.553, 1.0], [5.855, 4.184, 8.718], [2.85, 8.804, 1.402], [7.887, 4.953, 6.47], [8.434, 2.669, 0.507], [5.901, 2.529, 6.674], [8.029, 2.949, 3.243], [7.203, 0.58, 2.667], [0.167, 6.648, 9.918], [7.053, 4.971, 0.327], [0.221, 3.001, 2.016], [10.5, 2.772, 6.316], [4.517, 7.32, 6.979], [1.756, 6.552, 7.622], [0.968, 0.484, 7.126], [7.088, 7.502, 6.395], [7.312, 5.667, 3.279], [4.898, 1.904, 4.198], [10.591, 9.734, 5.286], [9.701, 5.161, 0.686], [2.177, 1.41, 9.101]], "Si": [[4.941, 1.602, 5.786], [8.89, 8.793, 0.662], [2.265, 5.731, 4.364], [4.373, 4.009, 9.324], [8.307, 1.427, 3.561], [1.027, 0.279, 8.753], [9.5, 6.116, 10.213]], "Y": [[6.098, 9.959, 9.875], [9.774, 0.853, 0.485], [10.725, 8.581, 3.315], [1.856, 2.972, 6.815]]}}, "run_times": ["melt and quench on the learned potential PET-MAD-S 1.6 (with VASP's single points, to correct its pressure), 6 runs (98 to 100 atoms): 7,591 to 13,058 s each on 4 vCPUs (AMD EPYC).", "r²SCAN+rVV10 relaxation in VASP, 6 runs (98 to 100 atoms): 317 to 893 s each on 16 vCPUs (AMD EPYC).", "r²SCAN response to a field in VASP, 4 runs (98 to 100 atoms): 1,203 to 2,006 s each on 16 vCPUs (AMD EPYC).", "r²SCAN+rVV10 force constants in VASP, 4 runs (98 to 100 atoms): 655 to 904 s each on 16 vCPUs (AMD EPYC, Intel Xeon).", "r²SCAN+rVV10 elastic constants in VASP, 6 runs (98 to 100 atoms): 799 to 1,896 s each on 16 vCPUs (AMD EPYC, Intel Xeon).", "HSE06 levels in VASP, 4 runs (98 to 100 atoms): 154 to 293 s each on 16 vCPUs (AMD EPYC, Intel Xeon).", "r²SCAN optical spectrum in VASP, 4 runs (98 to 100 atoms): 475 to 933 s each on 16 vCPUs (AMD EPYC, Intel Xeon)."]}